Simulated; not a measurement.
{"formula": "YZnPO", "space_group": "R-3m", "property": "point defect", "of": {"defect": "C on P's site"}, "method": {"name": "r²SCAN supercell at one k-point, searched from several starting structures in PBEsol, corrected for its size, and set against HSE06's band edges", "program": "VASP 6.6.1, with our DFT code for the band edges and the permittivity, and pydefect 0.10.1 for the correction", "known_error": "Twenty-four acceptors' levels were 0.26 eV from measured ones on average, and mostly too deep; formation energies were 0.5 eV off for Schottky and Frenkel pairs, nearly all in halides, and a like calculation of neutral oxygen vacancies was 0.8 eV off."}, "notes": ["Charges from +1 to −1 were calculated, in a supercell of 56 atoms whose images lie 10.3 Å apart. There, at one mean-value k-point, away from Γ, VASP relaxed eight defect structures with PBEsol, and then, with r²SCAN, the best at each charge that the defect held. A relaxation stops, often at its first step in the second functional, once it is predicted to gain under 4 meV more in the first or 8 meV in the second, and that gain is counted. One that runs out of steps may have up to 50 meV left. The size correction (after Kumagai and Oba) uses a static permittivity of 16 to 21 by axis.", "O₂ is taken as no richer than at 1000 K and 1 bar, and all else is at 0 K.", "Only the nearest neighbours are listed, so longer bonds may be left out.", "The remaining notes are on the crystal's structure and ground state.", "The gap in r²SCAN is typically 20 to 30% too narrow, by our tests."], "caution": "The crystal's structure or ground state is in some doubt; see the notes after the results.", "values": {"host_band_gap_eV": 2.04, "stable_charges": [0, -1], "transition_levels": [{"charges": "0/-1", "above_valence_band_eV": 0.02, "below_conduction_band_eV": 2.02, "kind": "shallow acceptor"}], "formation_energy_with_fermi_level_at_valence_band_top_eV": {"0": 2.42, "-1": 2.45}, "formation_energy_with_fermi_level_in_mid_gap_eV": 1.42, "growth_for_these_energies": {"favours_the_defect": "most", "chemical_potentials_from_elements_at_0_K_eV": {"C": 0.0, "P": -0.98}, "in_equilibrium_with": ["elemental C", "solid Y₂O₃ from the Materials Project", "solid YP from the Materials Project", "solid YZn₁₂ from the Materials Project"]}}, "structure": {"cell": {"a": 3.875, "c": 30.299}, "sites": [["Y", "6c", 0, 0, 0.1203], ["Zn", "6c", 0, 0, 0.3037], ["P", "6c", 0, 0, 0.3877], ["O", "6c", 0, 0, 0.1945]], "relaxed_in": "r²SCAN", "starting_structure": "a calculated one from the Materials Project"}, "ground_state": {"method": "r²SCAN", "program": "our DFT code", "energy_above_hull_meV_per_atom": 0, "magnetic_order": "none"}, "notes_on_the_results": {"notes": ["Aligned by the mean electrostatic potential, HSE06's valence-band top lies 0.29 eV below r²SCAN's, and its conduction-band bottom 0.18 eV above r²SCAN's, whose gap is 1.57 eV with the supercell's settings. Unless it is said below, a deep level stays put while those edges move, so its depth changes by that edge's shift.", "The level (0/−1) is shallow: no deeper state of its hole was found by a search that began in PBEsol, and a hydrogen-like model with a calculated band mass of 0.53 free-electron masses binds it by roughly 0.023 eV.", "At a charge of −1, it has 4 Zn at 2.04 to 2.59 Å and 3 Y at 2.78 Å, where P had 4 Zn at 2.36 to 2.54 Å and 3 Y at 3.00 Å.", "The remaining notes are on the crystal's structure and ground state.", "Learned potentials relaxed some other structures of this formula and put them higher, and DFT didn't calculate them, so one may still be lower."]}, "run_times": {"this_property": ["Our DFT code, r²SCAN single point (8 atoms, 100 k-points): 6 s on 4 vCPUs (AMD EPYC).", "Our DFT code, HSE06 single point with band energies (8 atoms, 100 k-points, bands at 2 k-points): 32 s on 16 vCPUs (AMD EPYC).", "Our DFT code, r²SCAN single point with band energies (8 atoms, 169 k-points, bands at 4 k-points): 7 s on 4 vCPUs (AMD EPYC).", "Our DFT code, r²SCAN DFPT Γ-point phonons, permittivity and Born charges with their ground state (8 atoms, 121 k-points, further k-points of its own for the field's response): 25 s on 16 vCPUs (AMD EPYC).", "pydefect, finite-size charge corrections, 7 runs: 3 s each on 4 vCPUs (AMD EPYC), summing to 21 s.", "Its runs, timed or not, include those on the perfect crystal, and any on an element, but not those behind its hull of competing phases."]}}